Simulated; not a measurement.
{"material": "amorphous Hf₀.₇Ta₀.₃O₁.₈₄N₀.₂ on GaN", "family": "amorphous insulators on GaN and silicon carbide", "design": {"channel": "GaN", "host": "Hf", "guest": "Ta", "share": 0.3, "nitrogen": 0.1}, "what": "one periodic stack of amorphous Hf₀.₇Ta₀.₃O₁.₈₄N₀.₂ and GaN(0001), with two interfaces", "formula": "Ga120Hf24Ta10H18N128O70", "method": "Quenched from the melt with the learned potential PET-MAD, and partly relaxed in r²SCAN with the channel's inner planes held. The barriers use this stack's line-up, HSE06 edges for the channel, and dielectric-dependent PBE0 edges for the vibrating glass. The channel is two mirrored halves, whose backs are capped with hydrogen and face each other across a gap.", "check_against_measurements": {"summary": "Barriers for holes were compared with 18 photoemission values from three groups, mostly of simple oxides on GaN. A change of insulator within one group's values was 0.63 eV off, against 1.03 eV for predicting no change, but among the metal oxides alone it was hardly better than predicting no change. Barriers for electrons failed the same check (1.6 eV off, no better than no change), and oxynitrides, the interface's own dipole and the other properties are unchecked.", "properties": {"barrier for holes": {"bar": "missed, with an error in a change of 0.63 eV, where 0.5 was allowed and predicting no change gives 1.03", "least_change_taken_as_resolved": "0.65 eV"}}, "failed": {"barrier for electrons": "an error in a change of 1.63 eV, against a bar of 0.50 and 1.60 for predicting no change"}}, "known_limit": "Against 12 measured cases on GaN and SiC, ten of this method's conduction edges were within about 0.8 eV, as often high as low. MgO's was about 3 eV too low, and that of an oxide of Al and Ti 1.5 eV too high. So a change in the barrier for electrons between insulators was no better than predicting none.", "caveats": ["By our own rule, a cell is partly crystallised if its cations' strongest Bragg peak is over half a perfect crystal's. Glassy ones have 0.15 to 0.4 of it, and some lie between.", "The hybrid's gaps of these glasses can miss those of real films by about 2 eV either way. Silica's is 9.9 eV against a measured 8.9 (Afanas'ev and Stesmans, 2000), and MgO's barriers on GaN are 2.3 eV for holes and 0.1 for electrons, against a measured 1.2 and 2.8 (Supardan and colleagues, 2019)."], "against_photoemission": "This very pair wasn't compared. In the check's HfO₂ on GaN, the barrier for holes is 0.31 eV above the median of 2 series of measurements (whose values span 1.3 eV). Nitrogen moves the valence edge, and this design may miss by another amount.", "quench_ps": 13.8, "partly_crystallised": false, "strongest_bragg_peak_of_the_cations": 0.263, "barriers_ev": {"electrons": 1.237, "holes": 0.817}, "r2scan_gap_at_one_k_point_ev": 2.364, "largest_force_left_ev_angstrom": 0.092, "structure_from_learned_potential": {"lattice_angstrom": [[9.567, 5.524, 0.0], [-9.567, 5.524, 0.0], [0.0, 0.0, 44.52]], "sites_fractional": [["Ga", 0.9952, 0.4929, 0.6297], ["Ga", 0.1658, 0.8274, 0.632], ["Ga", 0.999, 0.9959, 0.6285], ["Ga", 0.1627, 0.3284, 0.6304], ["Ga", 0.3289, 0.6611, 0.6301], ["Ga", 0.333, 0.1643, 0.6292], ["Ga", 0.4957, 0.4968, 0.6311], ["Ga", 0.665, 0.8301, 0.6301], ["Ga", 0.4953, 0.995, 0.6305], ["Ga", 0.6638, 0.3266, 0.6311], ["Ga", 0.8304, 0.6602, 0.6283], ["Ga", 0.8267, 0.1599, 0.6304], ["N", 0.1633, 0.6617, 0.6157], ["N", 0.3288, 0.994, 0.6163], ["N", 0.1655, 0.1638, 0.6146], ["N", 0.3305, 0.4963, 0.6158], ["N", 0.4977, 0.8292, 0.6165], ["N", 0.5001, 0.3331, 0.6158], ["N", 0.6639, 0.6627, 0.6157], ["N", 0.831, 0.9957, 0.616], ["N", 0.661, 0.1604, 0.6152], ["N", 0.8278, 0.4931, 0.6153], ["N", 0.9995, 0.8273, 0.6163], ["N", 0.9946, 0.326, 0.6162], ["Ga", 0.1664, 0.6663, 0.5721], ["Ga", 0.3326, 0.999, 0.5722], ["Ga", 0.167, 0.167, 0.5715], ["Ga", 0.3332, 0.4994, 0.5721], ["Ga", 0.4998, 0.833, 0.5722], ["Ga", 0.5006, 0.3338, 0.5721], ["Ga", 0.6659, 0.6658, 0.5719], ["Ga", 0.833, 0.9997, 0.5719], ["Ga", 0.6659, 0.1661, 0.5719], ["Ga", 0.8322, 0.4984, 0.5717], ["Ga", 0.0008, 0.8327, 0.572], ["Ga", 0.9994, 0.3322, 0.5722], ["N", 0.0, 0.5, 0.5575], ["N", 0.1667, 0.8333, 0.5575], ["N", 0.0, 0.0, 0.5575], ["N", 0.1667, 0.3333, 0.5575], ["N", 0.3333, 0.6667, 0.5575], ["N", 0.3333, 0.1667, 0.5575], ["N", 0.5, 0.5, 0.5575], ["N", 0.6667, 0.8333, 0.5575], ["N", 0.5, 0.0, 0.5575], ["N", 0.6667, 0.3333, 0.5575], ["N", 0.8333, 0.6667, 0.5575], ["N", 0.8333, 0.1667, 0.5575], ["Ga", 0.0, 0.5, 0.5135], ["Ga", 0.1667, 0.8333, 0.5135], ["Ga", 0.0, 0.0, 0.5135], ["Ga", 0.1667, 0.3333, 0.5135], ["Ga", 0.3333, 0.6667, 0.5135], ["Ga", 0.3333, 0.1667, 0.5135], ["Ga", 0.5, 0.5, 0.5135], ["Ga", 0.6667, 0.8333, 0.5135], ["Ga", 0.5, 0.0, 0.5135], ["Ga", 0.6667, 0.3333, 0.5135], ["Ga", 0.8333, 0.6667, 0.5135], ["Ga", 0.8333, 0.1667, 0.5135], ["N", 0.1667, 0.6667, 0.4992], ["N", 0.3333, 1.0, 0.4992], ["N", 0.1667, 0.1667, 0.4992], ["N", 0.3333, 0.5, 0.4992], ["N", 0.5, 0.8333, 0.4992], ["N", 0.5, 0.3333, 0.4992], ["N", 0.6667, 0.6667, 0.4992], ["N", 0.8333, 1.0, 0.4992], ["N", 0.6667, 0.1667, 0.4992], ["N", 0.8333, 0.5, 0.4992], ["N", 0.0, 0.8333, 0.4992], ["N", 1.0, 0.3333, 0.4992], ["Ga", 0.1667, 0.6667, 0.4552], ["Ga", 0.3333, 1.0, 0.4552], ["Ga", 0.1667, 0.1667, 0.4552], ["Ga", 0.3333, 0.5, 0.4552], ["Ga", 0.5, 0.8333, 0.4552], ["Ga", 0.5, 0.3333, 0.4552], ["Ga", 0.6667, 0.6667, 0.4552], ["Ga", 0.8333, 1.0, 0.4552], ["Ga", 0.6667, 0.1667, 0.4552], ["Ga", 0.8333, 0.5, 0.4552], ["Ga", 0.0, 0.8333, 0.4552], ["Ga", 1.0, 0.3333, 0.4552], ["N", 0.0, 0.5, 0.4408], ["N", 0.1667, 0.8333, 0.4408], ["N", 0.0, 0.0, 0.4408], ["N", 0.1667, 0.3333, 0.4408], ["N", 0.3333, 0.6667, 0.4408], ["N", 0.3333, 0.1667, 0.4408], ["N", 0.5, 0.5, 0.4408], ["N", 0.6667, 0.8333, 0.4408], ["N", 0.5, 0.0, 0.4408], ["N", 0.6667, 0.3333, 0.4408], ["N", 0.8333, 0.6667, 0.4408], ["N", 0.8333, 0.1667, 0.4408], ["Ga", 0.0, 0.5, 0.3969], ["Ga", 0.1667, 0.8333, 0.3969], ["Ga", 0.0, 0.0, 0.3969], ["Ga", 0.1667, 0.3333, 0.3969], ["Ga", 0.3333, 0.6667, 0.3969], ["Ga", 0.3333, 0.1667, 0.3969], ["Ga", 0.5, 0.5, 0.3969], ["Ga", 0.6667, 0.8333, 0.3969], ["Ga", 0.5, 0.0, 0.3969], ["Ga", 0.6667, 0.3333, 0.3969], ["Ga", 0.8333, 0.6667, 0.3969], ["Ga", 0.8333, 0.1667, 0.3969], ["N", 0.1667, 0.6667, 0.3825], ["N", 0.3333, 1.0, 0.3825], ["N", 0.1667, 0.1667, 0.3825], ["N", 0.3333, 0.5, 0.3825], ["N", 0.5, 0.8333, 0.3825], ["N", 0.5, 0.3333, 0.3825], ["N", 0.6667, 0.6667, 0.3825], ["N", 0.8333, 1.0, 0.3825], ["N", 0.6667, 0.1667, 0.3825], ["N", 0.8333, 0.5, 0.3825], ["N", 0.0, 0.8333, 0.3825], ["N", 1.0, 0.3333, 0.3825], ["H", 0.3333, 1.0, 0.3596], ["H", 0.1667, 0.1667, 0.3596], ["H", 0.3333, 0.5, 0.3596], ["H", 0.5, 0.8333, 0.3596], ["H", 0.6667, 0.6667, 0.3596], ["H", 0.6667, 0.1667, 0.3596], ["H", 0.8333, 0.5, 0.3596], ["H", 0.0, 0.8333, 0.3596], ["H", 1.0, 0.3333, 0.3596], ["Ga", 0.998, 0.4988, 0.0015], ["Ga", 0.1666, 0.8301, 0.9983], ["Ga", 0.0032, 0.9983, 0.9998], ["Ga", 0.1692, 0.3383, 0.0032], ["Ga", 0.3386, 0.6669, 0.0026], ["Ga", 0.3369, 0.1707, 0.9998], ["Ga", 0.5026, 0.5035, 0.9999], ["Ga", 0.6692, 0.8383, 0.9985], ["Ga", 0.5031, 0.0039, 0.9993], ["Ga", 0.669, 0.3325, 0.0027], ["Ga", 0.8319, 0.6649, 0.9991], ["Ga", 0.8372, 0.1685, 0.9991], ["N", 0.1669, 0.6653, 0.014], ["N", 0.3326, 0.9991, 0.0127], ["N", 0.1694, 0.1686, 0.0136], ["N", 0.3381, 0.5009, 0.016], ["N", 0.5041, 0.8394, 0.0147], ["N", 0.5029, 0.3369, 0.0147], ["N", 0.6691, 0.6715, 0.0135], ["N", 0.8387, 0.0033, 0.0137], ["N", 0.67, 0.1655, 0.0148], ["N", 0.8333, 0.5014, 0.0154], ["N", 0.0014, 0.8292, 0.0142], ["N", 0.9981, 0.333, 0.0156], ["Ga", 0.1664, 0.6669, 0.0582], ["Ga", 0.3331, 0.9993, 0.0576], ["Ga", 0.1669, 0.1662, 0.0581], ["Ga", 0.3347, 0.5004, 0.0592], ["Ga", 0.5016, 0.835, 0.0583], ["Ga", 0.5002, 0.3342, 0.0585], ["Ga", 0.6674, 0.6678, 0.0577], ["Ga", 0.8341, 0.0005, 0.0577], ["Ga", 0.6674, 0.1659, 0.0585], ["Ga", 0.8336, 0.5009, 0.0588], ["Ga", 0.0002, 0.8323, 0.0579], ["Ga", 0.9987, 0.3328, 0.0589], ["N", 0.0, 0.5, 0.0727], ["N", 0.1667, 0.8333, 0.0727], ["N", 0.0, 0.0, 0.0727], ["N", 0.1667, 0.3333, 0.0727], ["N", 0.3333, 0.6667, 0.0727], ["N", 0.3333, 0.1667, 0.0727], ["N", 0.5, 0.5, 0.0727], ["N", 0.6667, 0.8333, 0.0727], ["N", 0.5, 0.0, 0.0727], ["N", 0.6667, 0.3333, 0.0727], ["N", 0.8333, 0.6667, 0.0727], ["N", 0.8333, 0.1667, 0.0727], ["Ga", 0.0, 0.5, 0.1167], ["Ga", 0.1667, 0.8333, 0.1167], ["Ga", 0.0, 0.0, 0.1167], ["Ga", 0.1667, 0.3333, 0.1167], ["Ga", 0.3333, 0.6667, 0.1167], ["Ga", 0.3333, 0.1667, 0.1167], ["Ga", 0.5, 0.5, 0.1167], ["Ga", 0.6667, 0.8333, 0.1167], ["Ga", 0.5, 0.0, 0.1167], ["Ga", 0.6667, 0.3333, 0.1167], ["Ga", 0.8333, 0.6667, 0.1167], ["Ga", 0.8333, 0.1667, 0.1167], ["N", 0.1667, 0.6667, 0.1311], ["N", 0.3333, 1.0, 0.1311], ["N", 0.1667, 0.1667, 0.1311], ["N", 0.3333, 0.5, 0.1311], ["N", 0.5, 0.8333, 0.1311], ["N", 0.5, 0.3333, 0.1311], ["N", 0.6667, 0.6667, 0.1311], ["N", 0.8333, 1.0, 0.1311], ["N", 0.6667, 0.1667, 0.1311], ["N", 0.8333, 0.5, 0.1311], ["N", 0.0, 0.8333, 0.1311], ["N", 1.0, 0.3333, 0.1311], ["Ga", 0.1667, 0.6667, 0.175], ["Ga", 0.3333, 1.0, 0.175], ["Ga", 0.1667, 0.1667, 0.175], ["Ga", 0.3333, 0.5, 0.175], ["Ga", 0.5, 0.8333, 0.175], ["Ga", 0.5, 0.3333, 0.175], ["Ga", 0.6667, 0.6667, 0.175], ["Ga", 0.8333, 1.0, 0.175], ["Ga", 0.6667, 0.1667, 0.175], ["Ga", 0.8333, 0.5, 0.175], ["Ga", 0.0, 0.8333, 0.175], ["Ga", 1.0, 0.3333, 0.175], ["N", 0.0, 0.5, 0.1894], ["N", 0.1667, 0.8333, 0.1894], ["N", 0.0, 0.0, 0.1894], ["N", 0.1667, 0.3333, 0.1894], ["N", 0.3333, 0.6667, 0.1894], ["N", 0.3333, 0.1667, 0.1894], ["N", 0.5, 0.5, 0.1894], ["N", 0.6667, 0.8333, 0.1894], ["N", 0.5, 0.0, 0.1894], ["N", 0.6667, 0.3333, 0.1894], ["N", 0.8333, 0.6667, 0.1894], ["N", 0.8333, 0.1667, 0.1894], ["Ga", 0.0, 0.5, 0.2333], ["Ga", 0.1667, 0.8333, 0.2333], ["Ga", 0.0, 0.0, 0.2333], ["Ga", 0.1667, 0.3333, 0.2333], ["Ga", 0.3333, 0.6667, 0.2333], ["Ga", 0.3333, 0.1667, 0.2333], ["Ga", 0.5, 0.5, 0.2333], ["Ga", 0.6667, 0.8333, 0.2333], ["Ga", 0.5, 0.0, 0.2333], ["Ga", 0.6667, 0.3333, 0.2333], ["Ga", 0.8333, 0.6667, 0.2333], ["Ga", 0.8333, 0.1667, 0.2333], ["N", 0.1667, 0.6667, 0.2477], ["N", 0.3333, 1.0, 0.2477], ["N", 0.1667, 0.1667, 0.2477], ["N", 0.3333, 0.5, 0.2477], ["N", 0.5, 0.8333, 0.2477], ["N", 0.5, 0.3333, 0.2477], ["N", 0.6667, 0.6667, 0.2477], ["N", 0.8333, 1.0, 0.2477], ["N", 0.6667, 0.1667, 0.2477], ["N", 0.8333, 0.5, 0.2477], ["N", 0.0, 0.8333, 0.2477], ["N", 1.0, 0.3333, 0.2477], ["H", 0.3333, 1.0, 0.2706], ["H", 0.1667, 0.1667, 0.2706], ["H", 0.3333, 0.5, 0.2706], ["H", 0.5, 0.8333, 0.2706], ["H", 0.6667, 0.6667, 0.2706], ["H", 0.6667, 0.1667, 0.2706], ["H", 0.8333, 0.5, 0.2706], ["H", 0.0, 0.8333, 0.2706], ["H", 1.0, 0.3333, 0.2706], ["O", 0.2321, 0.4692, 0.8431], ["Hf", 0.2777, 0.7356, 0.9318], ["O", 0.976, 0.2305, 0.8591], ["O", 0.3589, 0.4386, 0.7726], ["Ta", 0.5373, 0.5137, 0.9181], ["O", 0.7865, 0.0573, 0.8918], ["O", 0.5052, 0.5206, 0.9585], ["Hf", 0.8609, 0.5373, 0.8195], ["O", 0.7727, 0.1287, 0.6706], ["O", 0.7975, 0.1641, 0.8203], ["O", 0.3603, 0.1898, 0.8364], ["O", 0.5057, 0.1874, 0.7235], ["Hf", 0.2388, 0.7698, 0.8104], ["O", 0.9391, 0.633, 0.9047], ["Ta", 0.9799, 0.0821, 0.8844], ["N", 0.5043, 0.508, 0.6757], ["O", 0.6878, 0.3516, 0.8382], ["Hf", 0.5949, 0.9397, 0.8176], ["O", 0.6007, 0.1991, 0.7842], ["N", 0.1688, 0.325, 0.6727], ["O", 0.1971, 0.9253, 0.7993], ["O", 0.8495, 0.1852, 0.9554], ["Hf", 0.3066, 0.338, 0.8561], ["Ta", 0.7827, 0.7886, 0.8638], ["O", 0.6642, 0.8398, 0.844], ["O", 0.9542, 0.7049, 0.7826], ["O", 0.2225, 0.783, 0.8894], ["Hf", 0.3722, 0.554, 0.8048], ["N", 0.636, 0.2906, 0.6734], ["O", 0.6475, 0.4935, 0.7195], ["O", 0.4289, 0.9101, 0.7864], ["Hf", 0.6736, 0.0128, 0.9316], ["N", 0.1982, 0.5815, 0.7911], ["O", 0.3704, 0.4158, 0.8974], ["N", 0.9153, 0.8903, 0.8984], ["Ta", 0.6773, 0.6647, 0.6925], ["O", 0.1558, 0.5374, 0.9137], ["O", 0.526, 0.7391, 0.7919], ["O", 0.4733, 0.8636, 0.9115], ["O", 0.6711, 0.8066, 0.6717], ["Hf", 0.7849, 0.2043, 0.7741], ["O", 0.1711, 0.2532, 0.8142], ["N", 0.6168, 0.3958, 0.9141], ["O", 0.3654, 0.0736, 0.9039], ["O", 0.055, 0.0381, 0.7818], ["O", 0.1181, 0.0849, 0.7294], ["Hf", 0.5704, 0.8196, 0.7502], ["Hf", 0.0701, 0.4918, 0.7545], ["O", 0.386, 0.8192, 0.841], ["Hf", 0.9966, 0.641, 0.6962], ["O", 0.3341, 0.3231, 0.7188], ["Hf", 0.0357, 0.3426, 0.82], ["Hf", 0.7728, 0.2254, 0.8648], ["O", 0.8992, 0.5066, 0.7346], ["O", 0.692, 0.4935, 0.7895], ["O", 0.8878, 0.3758, 0.9048], ["O", 0.9652, 0.4748, 0.9593], ["Ta", 0.1687, 0.161, 0.6889], ["O", 0.5278, 0.0464, 0.9571], ["Hf", 0.1415, 0.0553, 0.8226], ["Hf", 0.195, 0.2508, 0.7615], ["N", 0.3376, 0.1795, 0.6716], ["Hf", 0.9878, 0.8191, 0.9338], ["O", 0.0229, 0.0091, 0.6693], ["Hf", 0.4198, 0.0605, 0.7603], ["Hf", 0.3357, 0.8085, 0.7017], ["O", 0.6826, 0.3264, 0.9611], ["Hf", 0.7945, 0.5925, 0.7519], ["Ta", 0.8113, 0.4806, 0.9346], ["O", 0.357, 0.6805, 0.9625], ["O", 0.3538, 0.1908, 0.7756], ["O", 0.8034, 0.6534, 0.845], ["O", 0.1626, 0.4024, 0.7326], ["O", 0.4782, 0.9762, 0.6728], ["O", 0.7657, 0.2056, 0.7296], ["O", 0.5781, 0.0644, 0.8495], ["O", 0.0101, 0.2751, 0.7746], ["O", 0.2499, 0.9153, 0.7371], ["Hf", 0.5278, 0.3148, 0.8099], ["O", 0.0164, 0.9674, 0.9602], ["O", 0.0545, 0.2153, 0.9158], ["Ta", 0.4994, 0.3198, 0.6961], ["O", 0.9459, 0.9571, 0.8427], ["O", 0.5196, 0.9569, 0.7271], ["O", 0.4697, 0.4601, 0.8292], ["O", 0.9719, 0.4949, 0.6699], ["O", 0.3225, 0.6546, 0.6719], ["Ta", 0.644, 0.1377, 0.6957], ["N", 0.8325, 0.6429, 0.9559], ["O", 0.8272, 0.6583, 0.6716], ["O", 0.6453, 0.6755, 0.8952], ["O", 0.6852, 0.7389, 0.7335], ["O", 0.169, 0.801, 0.6743], ["O", 0.6782, 0.8801, 0.9586], ["O", 0.937, 0.7637, 0.7259], ["O", 0.3803, 0.1939, 0.9594], ["O", 0.1551, 0.65, 0.7223], ["O", 0.9396, 0.43, 0.848], ["Hf", 0.076, 0.8965, 0.757], ["O", 0.1629, 0.8074, 0.9543], ["Ta", 0.5053, 0.1917, 0.9318], ["Ta", 0.0222, 0.3479, 0.9355], ["Hf", 0.0555, 0.5844, 0.8796], ["O", 0.7021, 0.9934, 0.7758], ["O", 0.0684, 0.6806, 0.8382], ["O", 0.4086, 0.6856, 0.7247], ["O", 0.6237, 0.1462, 0.9035], ["Hf", 0.3082, 0.4883, 0.6995], ["Hf", 0.4226, 0.9555, 0.8796], ["O", 0.1524, 0.3769, 0.9637], ["O", 0.9087, 0.4155, 0.7899], ["O", 0.1635, 0.1396, 0.8691]]}, "structure_after_r2scan": {"lattice_angstrom": [[9.567, 5.524, 0.0], [-9.567, 5.524, 0.0], [0.0, 0.0, 44.52]], "sites_fractional": [["Ga", 0.9953, 0.495, 0.6295], ["Ga", 0.165, 0.8287, 0.6317], ["Ga", 0.9993, 0.9984, 0.6285], ["Ga", 0.163, 0.331, 0.6306], ["Ga", 0.3288, 0.6631, 0.6302], ["Ga", 0.3332, 0.1665, 0.6296], ["Ga", 0.4965, 0.4995, 0.6317], ["Ga", 0.6652, 0.8315, 0.6294], ["Ga", 0.495, 0.9963, 0.6304], ["Ga", 0.6631, 0.3283, 0.6313], ["Ga", 0.83, 0.6622, 0.6284], ["Ga", 0.8259, 0.1617, 0.6306], ["N", 0.1635, 0.6635, 0.6156], ["N", 0.3286, 0.9959, 0.6164], ["N", 0.1659, 0.1661, 0.6147], ["N", 0.3313, 0.4987, 0.616], ["N", 0.4975, 0.8306, 0.6164], ["N", 0.5, 0.3352, 0.616], ["N", 0.664, 0.6639, 0.6155], ["N", 0.8313, 0.9981, 0.6159], ["N", 0.6605, 0.1621, 0.6153], ["N", 0.8277, 0.4949, 0.6155], ["N", 0.9992, 0.8293, 0.6163], ["N", 0.9941, 0.3274, 0.6163], ["Ga", 0.1665, 0.6666, 0.5721], ["Ga", 0.3326, 0.9994, 0.5723], ["Ga", 0.1672, 0.1674, 0.5716], ["Ga", 0.3334, 0.4998, 0.5722], ["Ga", 0.4996, 0.8331, 0.5722], ["Ga", 0.5006, 0.3343, 0.5723], ["Ga", 0.6657, 0.6657, 0.5718], ["Ga", 0.8331, 0.0002, 0.572], ["Ga", 0.6658, 0.1664, 0.572], ["Ga", 0.832, 0.4986, 0.5719], ["Ga", 0.0007, 0.8329, 0.572], ["Ga", 0.9993, 0.3323, 0.5722], ["N", 0.0, 0.5, 0.5575], ["N", 0.1667, 0.8333, 0.5575], ["N", 0.0, 0.0, 0.5575], ["N", 0.1667, 0.3333, 0.5575], ["N", 0.3333, 0.6667, 0.5575], ["N", 0.3333, 0.1667, 0.5575], ["N", 0.5, 0.5, 0.5575], ["N", 0.6667, 0.8333, 0.5575], ["N", 0.5, 0.0, 0.5575], ["N", 0.6667, 0.3333, 0.5575], ["N", 0.8333, 0.6667, 0.5575], ["N", 0.8333, 0.1667, 0.5575], ["Ga", 0.0, 0.5, 0.5135], ["Ga", 0.1667, 0.8333, 0.5135], ["Ga", 0.0, 0.0, 0.5135], ["Ga", 0.1667, 0.3333, 0.5135], ["Ga", 0.3333, 0.6667, 0.5135], ["Ga", 0.3333, 0.1667, 0.5135], ["Ga", 0.5, 0.5, 0.5135], ["Ga", 0.6667, 0.8333, 0.5135], ["Ga", 0.5, 0.0, 0.5135], ["Ga", 0.6667, 0.3333, 0.5135], ["Ga", 0.8333, 0.6667, 0.5135], ["Ga", 0.8333, 0.1667, 0.5135], ["N", 0.1667, 0.6667, 0.4992], ["N", 0.3333, 1.0, 0.4992], ["N", 0.1667, 0.1667, 0.4992], ["N", 0.3333, 0.5, 0.4992], ["N", 0.5, 0.8333, 0.4992], ["N", 0.5, 0.3333, 0.4992], ["N", 0.6667, 0.6667, 0.4992], ["N", 0.8333, 1.0, 0.4992], ["N", 0.6667, 0.1667, 0.4992], ["N", 0.8333, 0.5, 0.4992], ["N", 0.0, 0.8333, 0.4992], ["N", 1.0, 0.3333, 0.4992], ["Ga", 0.1667, 0.6667, 0.4552], ["Ga", 0.3333, 1.0, 0.4552], ["Ga", 0.1667, 0.1667, 0.4552], ["Ga", 0.3333, 0.5, 0.4552], ["Ga", 0.5, 0.8333, 0.4552], ["Ga", 0.5, 0.3333, 0.4552], ["Ga", 0.6667, 0.6667, 0.4552], ["Ga", 0.8333, 1.0, 0.4552], ["Ga", 0.6667, 0.1667, 0.4552], ["Ga", 0.8333, 0.5, 0.4552], ["Ga", 0.0, 0.8333, 0.4552], ["Ga", 1.0, 0.3333, 0.4552], ["N", 0.0, 0.5, 0.4408], ["N", 0.1667, 0.8333, 0.4408], ["N", 0.0, 0.0, 0.4408], ["N", 0.1667, 0.3333, 0.4408], ["N", 0.3333, 0.6667, 0.4408], ["N", 0.3333, 0.1667, 0.4408], ["N", 0.5, 0.5, 0.4408], ["N", 0.6667, 0.8333, 0.4408], ["N", 0.5, 0.0, 0.4408], ["N", 0.6667, 0.3333, 0.4408], ["N", 0.8333, 0.6667, 0.4408], ["N", 0.8333, 0.1667, 0.4408], ["Ga", 0.0, 0.5, 0.3969], ["Ga", 0.1667, 0.8333, 0.3969], ["Ga", 0.0, 0.0, 0.3969], ["Ga", 0.1667, 0.3333, 0.3969], ["Ga", 0.3333, 0.6667, 0.3969], ["Ga", 0.3333, 0.1667, 0.3969], ["Ga", 0.5, 0.5, 0.3969], ["Ga", 0.6667, 0.8333, 0.3969], ["Ga", 0.5, 0.0, 0.3969], ["Ga", 0.6667, 0.3333, 0.3969], ["Ga", 0.8333, 0.6667, 0.3969], ["Ga", 0.8333, 0.1667, 0.3969], ["N", 0.1667, 0.6667, 0.3825], ["N", 0.3333, 1.0, 0.3825], ["N", 0.1667, 0.1667, 0.3825], ["N", 0.3333, 0.5, 0.3825], ["N", 0.5, 0.8333, 0.3825], ["N", 0.5, 0.3333, 0.3825], ["N", 0.6667, 0.6667, 0.3825], ["N", 0.8333, 1.0, 0.3825], ["N", 0.6667, 0.1667, 0.3825], ["N", 0.8333, 0.5, 0.3825], ["N", 0.0, 0.8333, 0.3825], ["N", 1.0, 0.3333, 0.3825], ["H", 0.3333, 1.0, 0.3596], ["H", 0.1667, 0.1667, 0.3596], ["H", 0.3333, 0.5, 0.3596], ["H", 0.5, 0.8333, 0.3596], ["H", 0.6667, 0.6667, 0.3596], ["H", 0.6667, 0.1667, 0.3596], ["H", 0.8333, 0.5, 0.3596], ["H", 0.0, 0.8333, 0.3596], ["H", 1.0, 0.3333, 0.3596], ["Ga", 0.9981, 0.4999, 0.0015], ["Ga", 0.1673, 0.8316, 0.9982], ["Ga", 0.0036, 0.9995, 0.9995], ["Ga", 0.1698, 0.3399, 0.003], ["Ga", 0.339, 0.6686, 0.0025], ["Ga", 0.3377, 0.1723, 0.9997], ["Ga", 0.5032, 0.5052, 0.9998], ["Ga", 0.6693, 0.8399, 0.9984], ["Ga", 0.5039, 0.0056, 0.9992], ["Ga", 0.67, 0.3338, 0.0026], ["Ga", 0.8323, 0.6664, 0.9987], ["Ga", 0.8379, 0.17, 0.9989], ["N", 0.1673, 0.6666, 0.0141], ["N", 0.3334, 0.0007, 0.0127], ["N", 0.1701, 0.1701, 0.0135], ["N", 0.3387, 0.5025, 0.0159], ["N", 0.5046, 0.8409, 0.0148], ["N", 0.5041, 0.3385, 0.0146], ["N", 0.6698, 0.6732, 0.0135], ["N", 0.8395, 0.0048, 0.0137], ["N", 0.671, 0.167, 0.0148], ["N", 0.834, 0.5029, 0.0154], ["N", 0.0021, 0.8307, 0.0141], ["N", 0.9987, 0.3344, 0.0156], ["Ga", 0.1664, 0.667, 0.0581], ["Ga", 0.3332, 0.9995, 0.0575], ["Ga", 0.1669, 0.1665, 0.058], ["Ga", 0.3347, 0.5005, 0.0591], ["Ga", 0.5017, 0.8353, 0.0582], ["Ga", 0.5004, 0.3345, 0.0584], ["Ga", 0.6675, 0.6681, 0.0576], ["Ga", 0.8341, 0.0008, 0.0576], ["Ga", 0.6675, 0.166, 0.0584], ["Ga", 0.8336, 0.5011, 0.0587], ["Ga", 0.0002, 0.8323, 0.0578], ["Ga", 0.9987, 0.3329, 0.0589], ["N", 0.0, 0.5, 0.0727], ["N", 0.1667, 0.8333, 0.0727], ["N", 0.0, 0.0, 0.0727], ["N", 0.1667, 0.3333, 0.0727], ["N", 0.3333, 0.6667, 0.0727], ["N", 0.3333, 0.1667, 0.0727], ["N", 0.5, 0.5, 0.0727], ["N", 0.6667, 0.8333, 0.0727], ["N", 0.5, 0.0, 0.0727], ["N", 0.6667, 0.3333, 0.0727], ["N", 0.8333, 0.6667, 0.0727], ["N", 0.8333, 0.1667, 0.0727], ["Ga", 0.0, 0.5, 0.1167], ["Ga", 0.1667, 0.8333, 0.1167], ["Ga", 0.0, 0.0, 0.1167], ["Ga", 0.1667, 0.3333, 0.1167], ["Ga", 0.3333, 0.6667, 0.1167], ["Ga", 0.3333, 0.1667, 0.1167], ["Ga", 0.5, 0.5, 0.1167], ["Ga", 0.6667, 0.8333, 0.1167], ["Ga", 0.5, 0.0, 0.1167], ["Ga", 0.6667, 0.3333, 0.1167], ["Ga", 0.8333, 0.6667, 0.1167], ["Ga", 0.8333, 0.1667, 0.1167], ["N", 0.1667, 0.6667, 0.1311], ["N", 0.3333, 1.0, 0.1311], ["N", 0.1667, 0.1667, 0.1311], ["N", 0.3333, 0.5, 0.1311], ["N", 0.5, 0.8333, 0.1311], ["N", 0.5, 0.3333, 0.1311], ["N", 0.6667, 0.6667, 0.1311], ["N", 0.8333, 1.0, 0.1311], ["N", 0.6667, 0.1667, 0.1311], ["N", 0.8333, 0.5, 0.1311], ["N", 0.0, 0.8333, 0.1311], ["N", 1.0, 0.3333, 0.1311], ["Ga", 0.1667, 0.6667, 0.175], ["Ga", 0.3333, 1.0, 0.175], ["Ga", 0.1667, 0.1667, 0.175], ["Ga", 0.3333, 0.5, 0.175], ["Ga", 0.5, 0.8333, 0.175], ["Ga", 0.5, 0.3333, 0.175], ["Ga", 0.6667, 0.6667, 0.175], ["Ga", 0.8333, 1.0, 0.175], ["Ga", 0.6667, 0.1667, 0.175], ["Ga", 0.8333, 0.5, 0.175], ["Ga", 0.0, 0.8333, 0.175], ["Ga", 1.0, 0.3333, 0.175], ["N", 0.0, 0.5, 0.1894], ["N", 0.1667, 0.8333, 0.1894], ["N", 0.0, 0.0, 0.1894], ["N", 0.1667, 0.3333, 0.1894], ["N", 0.3333, 0.6667, 0.1894], ["N", 0.3333, 0.1667, 0.1894], ["N", 0.5, 0.5, 0.1894], ["N", 0.6667, 0.8333, 0.1894], ["N", 0.5, 0.0, 0.1894], ["N", 0.6667, 0.3333, 0.1894], ["N", 0.8333, 0.6667, 0.1894], ["N", 0.8333, 0.1667, 0.1894], ["Ga", 0.0, 0.5, 0.2333], ["Ga", 0.1667, 0.8333, 0.2333], ["Ga", 0.0, 0.0, 0.2333], ["Ga", 0.1667, 0.3333, 0.2333], ["Ga", 0.3333, 0.6667, 0.2333], ["Ga", 0.3333, 0.1667, 0.2333], ["Ga", 0.5, 0.5, 0.2333], ["Ga", 0.6667, 0.8333, 0.2333], ["Ga", 0.5, 0.0, 0.2333], ["Ga", 0.6667, 0.3333, 0.2333], ["Ga", 0.8333, 0.6667, 0.2333], ["Ga", 0.8333, 0.1667, 0.2333], ["N", 0.1667, 0.6667, 0.2477], ["N", 0.3333, 1.0, 0.2477], ["N", 0.1667, 0.1667, 0.2477], ["N", 0.3333, 0.5, 0.2477], ["N", 0.5, 0.8333, 0.2477], ["N", 0.5, 0.3333, 0.2477], ["N", 0.6667, 0.6667, 0.2477], ["N", 0.8333, 1.0, 0.2477], ["N", 0.6667, 0.1667, 0.2477], ["N", 0.8333, 0.5, 0.2477], ["N", 0.0, 0.8333, 0.2477], ["N", 1.0, 0.3333, 0.2477], ["H", 0.3333, 1.0, 0.2706], ["H", 0.1667, 0.1667, 0.2706], ["H", 0.3333, 0.5, 0.2706], ["H", 0.5, 0.8333, 0.2706], ["H", 0.6667, 0.6667, 0.2706], ["H", 0.6667, 0.1667, 0.2706], ["H", 0.8333, 0.5, 0.2706], ["H", 0.0, 0.8333, 0.2706], ["H", 1.0, 0.3333, 0.2706], ["O", 0.2354, 0.4689, 0.844], ["Hf", 0.2814, 0.7409, 0.9316], ["O", 0.9758, 0.2314, 0.8589], ["O", 0.3561, 0.444, 0.7721], ["Ta", 0.5395, 0.5183, 0.9183], ["O", 0.7871, 0.0576, 0.892], ["O", 0.5054, 0.5234, 0.9587], ["Hf", 0.8641, 0.5398, 0.8201], ["O", 0.77, 0.1334, 0.6706], ["O", 0.798, 0.167, 0.8204], ["O", 0.3603, 0.1847, 0.837], ["O", 0.5073, 0.1958, 0.7241], ["Hf", 0.2378, 0.7709, 0.8098], ["O", 0.9401, 0.6355, 0.9047], ["Ta", 0.9808, 0.0855, 0.8845], ["N", 0.5076, 0.5133, 0.6761], ["O", 0.6913, 0.3517, 0.8397], ["Hf", 0.5943, 0.9413, 0.8176], ["O", 0.5977, 0.1936, 0.7851], ["N", 0.1716, 0.3313, 0.6728], ["O", 0.1966, 0.9272, 0.7981], ["O", 0.8515, 0.1885, 0.9555], ["Hf", 0.3093, 0.3382, 0.8565], ["Ta", 0.784, 0.7921, 0.8635], ["O", 0.6644, 0.8435, 0.8442], ["O", 0.9579, 0.6996, 0.7823], ["O", 0.2236, 0.788, 0.8896], ["Hf", 0.3747, 0.5545, 0.8055], ["N", 0.6349, 0.2965, 0.6738], ["O", 0.6452, 0.5023, 0.7207], ["O", 0.4253, 0.905, 0.7845], ["Hf", 0.6745, 0.0152, 0.9313], ["N", 0.1949, 0.5774, 0.7925], ["O", 0.3739, 0.4181, 0.8975], ["N", 0.9171, 0.8933, 0.8983], ["Ta", 0.6827, 0.6747, 0.6936], ["O", 0.1574, 0.5422, 0.9142], ["O", 0.524, 0.7402, 0.7928], ["O", 0.4753, 0.8682, 0.9112], ["O", 0.6738, 0.8084, 0.6705], ["Hf", 0.7863, 0.2044, 0.7743], ["O", 0.1726, 0.2546, 0.8141], ["N", 0.6187, 0.3992, 0.9143], ["O", 0.3677, 0.0785, 0.9042], ["O", 0.0524, 0.0381, 0.7819], ["O", 0.1158, 0.0885, 0.7296], ["Hf", 0.5597, 0.824, 0.751], ["Hf", 0.0709, 0.4948, 0.7545], ["O", 0.3843, 0.8257, 0.8406], ["Hf", 0.9932, 0.6418, 0.6957], ["O", 0.3322, 0.3256, 0.7191], ["Hf", 0.0398, 0.3471, 0.82], ["Hf", 0.7744, 0.2286, 0.8644], ["O", 0.8965, 0.4983, 0.7329], ["O", 0.6919, 0.4891, 0.7905], ["O", 0.89, 0.3795, 0.9048], ["O", 0.9647, 0.4767, 0.9595], ["Ta", 0.1686, 0.1664, 0.6892], ["O", 0.5284, 0.0485, 0.9572], ["Hf", 0.1419, 0.0571, 0.8224], ["Hf", 0.1956, 0.2534, 0.7617], ["N", 0.338, 0.1866, 0.6718], ["Hf", 0.9905, 0.8228, 0.9333], ["O", 0.0248, 0.0149, 0.6692], ["Hf", 0.4178, 0.0632, 0.76], ["Hf", 0.3312, 0.8123, 0.7018], ["O", 0.685, 0.3282, 0.9611], ["Hf", 0.7965, 0.5791, 0.7526], ["Ta", 0.8122, 0.4833, 0.9344], ["O", 0.3578, 0.6851, 0.9626], ["O", 0.3539, 0.1947, 0.7762], ["O", 0.8034, 0.6554, 0.8449], ["O", 0.1608, 0.4054, 0.7323], ["O", 0.4765, 0.9799, 0.6725], ["O", 0.7605, 0.2023, 0.73], ["O", 0.5799, 0.0673, 0.8496], ["O", 0.0104, 0.2773, 0.7748], ["O", 0.2455, 0.9228, 0.7364], ["Hf", 0.5307, 0.311, 0.8111], ["O", 0.0163, 0.9686, 0.96], ["O", 0.0572, 0.2206, 0.9155], ["Ta", 0.4999, 0.3271, 0.6966], ["O", 0.9457, 0.959, 0.8427], ["O", 0.5131, 0.9618, 0.7268], ["O", 0.4697, 0.4551, 0.8286], ["O", 0.9756, 0.4988, 0.6696], ["O", 0.3225, 0.6588, 0.672], ["Ta", 0.6409, 0.1403, 0.6958], ["N", 0.8337, 0.6465, 0.9555], ["O", 0.8292, 0.6622, 0.6715], ["O", 0.6474, 0.6789, 0.8951], ["O", 0.6765, 0.7555, 0.7318], ["O", 0.1653, 0.8026, 0.674], ["O", 0.6787, 0.8834, 0.9587], ["O", 0.9226, 0.7563, 0.7267], ["O", 0.3813, 0.1967, 0.9594], ["O", 0.1509, 0.6577, 0.7234], ["O", 0.9446, 0.4347, 0.8478], ["Hf", 0.0707, 0.8969, 0.7567], ["O", 0.1651, 0.81, 0.9546], ["Ta", 0.5078, 0.1961, 0.932], ["Ta", 0.0234, 0.3515, 0.9355], ["Hf", 0.0589, 0.5897, 0.8798], ["O", 0.6996, 0.9945, 0.7762], ["O", 0.0707, 0.6862, 0.8386], ["O", 0.3976, 0.6885, 0.7256], ["O", 0.6255, 0.1498, 0.9038], ["Hf", 0.3098, 0.4944, 0.6998], ["Hf", 0.4242, 0.9617, 0.8794], ["O", 0.153, 0.3801, 0.9638], ["O", 0.9058, 0.4176, 0.7892], ["O", 0.1632, 0.1419, 0.8688]]}, "definitions": "The barrier for holes is the channel's valence edge less the insulator's, and that for electrons is the insulator's conduction edge less the channel's. By our own rule, the glass's valence edge passes over one filled level for every 20 anions, which in oxides usually puts it 0.2 to 0.7 eV under the highest, and with nitrogen can put it further. Its conduction edge passes over up to as many empty levels that are spread over fewer than ten atoms.", "run_times": ["r²SCAN and HSE06 on the channel's crystal (4 atoms): 11 s on 16 vCPUs (Intel Xeon).", "melt, quench and vibrations of the glass with PET-MAD, 6 runs (101 atoms): 1,751 to 3,455 s each on 4 vCPUs (AMD EPYC).", "r²SCAN relaxation of the glass in the DFT code, 6 runs (101 atoms): 184 to 347 s each on 16 vCPUs (Intel Xeon).", "levels of the glass in the DFT code, once with HSE06 and twice with dielectric-dependent PBE0, 6 runs (101 atoms): 477 to 1,176 s each on 16 vCPUs (Intel Xeon).", "melt and quench of the insulator on the channel with PET-MAD, 10 runs (280 atoms): 1,127 to 1,305 s each on 16 vCPUs (AMD EPYC).", "r²SCAN relaxation of the stack in the DFT code, 10 runs (370 atoms): 447 to 1,596 s each on 16 vCPUs (Intel Xeon)."]}